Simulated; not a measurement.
{"formula": "Ag2(O2)F3", "space_group": "P-1", "property": "surface energy and work function", "of": {"face": "(1 -1 1)", "termination": "Ag, with O at 0.09 Å beneath it as cut"}, "method": {"name": "r²SCAN on a slab", "program": "dft"}, "notes": ["The slab is bare and stoichiometric. A learned potential (PET-OMat) chose its cut and starting positions, from which r²SCAN relaxed it.", "The remaining notes are on the crystal's structure and ground state.", "r²SCAN can give a metal moments that are too large, or that the real one lacks, and can choose the wrong order."], "caution": "Some of these results are doubtful; see the notes after them.", "values": {"surface_energy_J_per_m2": null, "work_function_eV": null}, "structure": {"cell": {"a": 3.689, "b": 5.72, "c": 4.777, "alpha": 76.64, "beta": 83.76, "gamma": 84.52}, "sites": [["Ag", "2i", 0.331, 0.2935, 0.8474], ["O", "2i", 0.4013, 0.9382, 0.4577], ["F", "1a", 0, 0, 0], ["F", "2i", 0.2387, 0.4649, 0.2423]], "relaxed_in": "r²SCAN", "starting_structure": "a calculated one from the Alexandria database", "slab": {"atoms": 42, "thickness_A": 14.6, "surface_cell": {"a": 5.71, "b": 7.1, "gamma": 79.5}}}, "ground_state": {"method": "r²SCAN", "program": "dft", "energy_above_hull_meV_per_atom": 77, "magnetic_order": "antiferromagnetic", "kind_of_order_is_decided_in_this_method": false}, "notes_on_the_results": {"notes": ["More than 3.5 Å below the face, neighbouring atoms move 1.5 Å against each other as the slab relaxes, so it may no longer be a piece of this crystal. So its figures are unreliable, and none is given as a value.", "The cut breaks 5.0 Ag–F (2.42 Å) bonds per nm², besides 10.0 Ag–F (2.88 to 2.91 Å) contacts, for the two new faces together.", "The remaining notes are on the crystal's structure and ground state.", "The magnetic order is undecided, since the lowest states are too close to rank with confidence.", "The crystal's O₂ or O₃ groups have unpaired electrons, which r²SCAN spreads into a band. The superoxides of K, Rb and Cs are really insulators (Kováčik et al., 2012, arXiv:1206.1423), and this crystal may well be one too."], "on_the_method": {"known_error": "None applies, since it gives no value."}}, "run_times": {"this_property": ["The learned potential PET-OMat, first guess at the structure, which DFT may not use (14 atoms): 10 s on 4 vCPUs (AMD EPYC).", "The learned potential PET-OMat, screening and relaxations of candidate slabs, 4 runs: from 4.0 min (at most 96 atoms, 1 face) to 15 min (at most 96 atoms, 15 faces) on 16 vCPUs (AMD EPYC), summing to 32 min.", "r²SCAN relaxation in a fixed cell, 3 runs (spin-polarised, cell with vacuum): from 4.4 min (42 atoms, 36 k-points, 9 steps) to 10 min (42 atoms, 42 k-points, 32 steps) on 16 vCPUs (AMD EPYC), summing to 23 min.", "r²SCAN single point, 6 runs (spin-polarised): from 1.7 min (14 atoms, 1,120 k-points) to 6.7 min (84 atoms, 40 k-points, cell with vacuum) on 16 vCPUs, summing to 18 min.", "r²SCAN single point with band energies (42 atoms, 72 k-points, bands at 20 k-points, spin-polarised, cell with vacuum): 11 min on 16 vCPUs (Intel Xeon).", "Together these used 22 vCPU-hours.", "These runs were for 3 cuts of its faces together."]}}